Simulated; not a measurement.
{"title": "SiHCl(g) + H* → SiH₂Cl*, at a surface Si atom at a step's edge on H-covered 4H-SiC(000-1) with bilayer steps", "sort": "insertion in a surface bond", "process": "epitaxy on 4H-SiC from the vapour, or its doping, pretreatment or contamination", "equation": "SiHCl(g) + H* → SiH₂Cl*", "surface": "H-covered 4H-SiC(000-1) with bilayer steps: the face that ends in C, with a strip of the top bilayer, four zigzag chains wide, that runs along ⟨11-20⟩ and repeats every eight. The slab is two atomic layers thinner between the strips. The site is at the edge that ends in atoms with one dangling bond each. At the other edge, a top atom of Si is bonded to the lower terrace, and one of C bears two H. The terraces are far narrower than an off-axis wafer's, and only one of the polytype's two sorts of bilayer is on top. Each dangling bond bears H. The site is a surface Si atom at a step's edge. In the equation, * marks a group on the surface.", "molecules": ["chlorosilylene"], "series": [{"series": "insertion in a surface bond, as the face changes (reaction: SiHCl(g) + H* → SiH₂Cl*; crystal: 4H-SiC; cover of the other sites: H)", "what_changes": "the face", "here": "(000-1) with bilayer steps, at a surface Si atom at a step's edge"}, {"series": "insertion in a surface bond, as the reaction changes (crystal: 4H-SiC; face: (000-1) with bilayer steps; cover of the other sites: H; at a surface Si atom at a step's edge)", "what_changes": "the reaction", "here": "SiHCl(g) + H* → SiH₂Cl*"}], "method": {"slab": "The slab has 6 atomic layers, and was built at the bulk's r²SCAN+rVV10 lattice constants. Its lowest two layers are held, as is the underside's ending of H. The top's reconstruction and cover were chosen, and weren't tested against others. For this record DFT relaxed all but the 96 held atoms of the slab's 232 (Si₈₀C₈₀H₇₂), in a periodic cell of 12.30 by 21.30 Å at 90° (2.62 nm²) that is 22.5 Å high.", "dft": "Plane-wave PAW DFT in our DFT code, with a cutoff of 510 eV (around which the plane waves fade out), the single k-point (0.25, 0.25), Gaussian smearing of 0.02 eV and a dipole correction. Each gas is one molecule in a box, at the same cutoff. Structures were converged on r²SCAN+rVV10's own forces, to 0.03 eV/Å unless a doubt says otherwise, by our optimiser, in which a learned potential only chooses the next point. Each energy is then a single point with a search for lower electronic states, magnetic ones included. The values in HSE06-D3(BJ), rev-vdW-DF2, RPBE and ωB97M-V are such single points on r²SCAN+rVV10's structures, and not those methods' own minima or saddles. RPBE has no dispersion term, so can put a state that dispersion binds, as it does a large adsorbed molecule, far too high.", "search": "Paths were searched with the potential PET-MAD (PET-MAD-S 1.6, learned from r²SCAN without spin), with D3(BJ) added. From 1 choice of reacting atoms it relaxed 112 poses with the bonds half made, tried to climb from 16 of them to saddles, and drove the bonds from 10 other starts, and found 26 paths, repeats included. 2 of the lowest paths were then tried in DFT. The record gives one that runs downhill from the gas if there is one, and otherwise the lowest, preferring those without side reactions. Each saddle has a negative curvature in DFT, and was followed down on both sides. A lower path, or another reaction altogether, may exist. Any barrier between the gas and the path's start wasn't searched for in DFT.", "clusters": "A value “on a cluster” is the slab's in ωB97M-V, plus the named method's less ωB97M-V's on C3H11ClSi2, which is cut from each structure around the reacting atoms, with H on its 7 cut bonds. A gas is its own cluster. Those runs are our DFT code's, all-electron and scalar-relativistic, with the functionals in x2c-TZVPPall with added diffuse functions, and with no counterpoise correction. CCSD(T) is on restricted Hartree–Fock orbitals, with a frozen core and frozen natural orbitals, in x2c-TZVPPall, and MP2 adds the step to x2c-QZVPPall with diffuse functions, without extrapolating. Whatever the cluster leaves out, such as most of a molecule's binding by dispersion, stays the hybrid's. As a test of the cut, the change from r²SCAN+rVV10 to ωB97M-V in the barrier differs by 0.01 eV between cluster and slab, or 3% of that value.", "zero_point_terms": "They are harmonic, from the vibrations of 10 atoms at and around the reacting bonds, with all the others held. Each is for r²SCAN+rVV10's own states, and needn't suit a method whose value is between others.", "warnings": "The optimiser's points go through the program's interface for dynamics, which can warn of a trajectory's energy whenever the search jumps to an unrelated structure. A real change of electronic state at a given structure shows against its single point, and is then listed as a doubt."}, "known_errors": ["This sort of step hasn't been checked against measurements. Where 17 of our saddles' energies from the gas were set against experiments, mostly for small molecules on silicon and metals, r²SCAN+rVV10 was off by 0.38 eV on average (70% of their mean size), and too low in 16. On the same structures the error was 0.30 eV (55%) in rev-vdW-DF2, 0.28 eV (51%) in RPBE.", "In 94 random steps of this kind, a second search with two to four times the tries found a path more than 0.1 eV lower, or one with no barrier, in 6, where barriers averaged 1.0 eV. Six slower ones hadn't ended, and neither search can find a mechanism that wasn't among its routes.", "On our structures, mostly of non-metals, VASP's single points repeated 133 of r²SCAN+rVV10's barriers to 0.008 eV on average (1% of their mean size), and 159 reaction energies to 0.012 eV (1%). A finer k-mesh moved such values by under 0.01 eV on average (under 1%), and by 0.17 eV at most.", "Energies are electronic ones, extrapolated to no smearing, with no zero-point, thermal or entropy terms and no spin–orbit coupling. They hold for this slab and coverage, and the slab's size wasn't varied for this case."], "reacting_bonds": {"site_and_mechanism": "the Si atom enters the Si–H bond", "bonds_to_form": ["Si233–Si19", "Si233–H231"], "bonds_to_break": ["Si19–H231"]}, "outcome": "One saddle was found on the path.", "values": [{"quantity": "barrier", "definition": "The energy of the saddle less that of the path's start.", "eV": {"r²SCAN+rVV10": 0.4, "CCSD(T) on a cluster": 0.55, "HSE06-D3(BJ)": 0.45, "rev-vdW-DF2": 0.48, "RPBE": 0.52, "ωB97M-V": 0.59}, "agreement": "The slab's 4 methods with dispersion span 0.19 eV, or 47% of r²SCAN+rVV10's value.", "zero_point_term_to_add_eV": {"r²SCAN+rVV10": -0.01}}, {"quantity": "saddle's energy from the gas", "definition": "The energy of the saddle less that of the reactants apart. It's negative where the saddle lies below the gas's level.", "eV": {"r²SCAN+rVV10": -0.53, "CCSD(T) on a cluster": -0.2, "HSE06-D3(BJ)": -0.63, "rev-vdW-DF2": -0.35, "RPBE": 0.23, "ωB97M-V": -0.2}, "agreement": "The slab's 4 methods with dispersion agree on the sign, and span 0.43 eV, or 81% of r²SCAN+rVV10's value. RPBE, without dispersion, has the opposite sign to r²SCAN+rVV10.", "zero_point_term_to_add_eV": {"r²SCAN+rVV10": 0.03}}, {"quantity": "reverse barrier", "definition": "The energy of the saddle less that of the path's end.", "eV": {"r²SCAN+rVV10": 1.65, "CCSD(T) on a cluster": 1.8, "HSE06-D3(BJ)": 1.69, "rev-vdW-DF2": 1.57, "RPBE": 1.61, "ωB97M-V": 1.72}, "agreement": "The slab's 4 methods with dispersion span 0.15 eV, or 9% of r²SCAN+rVV10's value.", "zero_point_term_to_add_eV": {"r²SCAN+rVV10": -0.06}}, {"quantity": "adsorption energy", "definition": "The energy of the path's start less that of the reactants apart. It's negative where the gas binds, before it reacts. Only places near the reacting sites were searched.", "eV": {"r²SCAN+rVV10": -0.93, "CCSD(T) on a cluster": -0.75, "HSE06-D3(BJ)": -1.08, "rev-vdW-DF2": -0.83, "RPBE": -0.29, "ωB97M-V": -0.79}, "agreement": "The slab's 4 methods with dispersion agree on the sign, and span 0.29 eV, or 31% of r²SCAN+rVV10's value. RPBE, without dispersion, has the same sign as r²SCAN+rVV10.", "zero_point_term_to_add_eV": {"r²SCAN+rVV10": 0.04}}, {"quantity": "reaction energy", "definition": "The energy of the path's end less that of the reactants apart. It's negative where the step releases energy. The product is the minimum in which this path ends, and may not be the lowest.", "eV": {"r²SCAN+rVV10": -2.18, "CCSD(T) on a cluster": -2.0, "HSE06-D3(BJ)": -2.31, "rev-vdW-DF2": -1.92, "RPBE": -1.38, "ωB97M-V": -1.92}, "agreement": "The slab's 4 methods with dispersion agree on the sign, and span 0.39 eV, or 18% of r²SCAN+rVV10's value. RPBE, without dispersion, has the same sign as r²SCAN+rVV10.", "zero_point_term_to_add_eV": {"r²SCAN+rVV10": 0.09}}], "rate_constants": {"about": "log₁₀ of rates in s⁻¹ over one saddle at one site, by harmonic transition-state theory. Each takes its method's energies, and r²SCAN+rVV10's quantum vibrations of the atoms that the zero-point terms cover, with those under 50 cm⁻¹ raised to that. The spread is that of the methods with dispersion. It isn't the whole error, since tunnelling, other paths, anharmonic motion and the other atoms' entropy are left out. None is given where a barrier is too low for the theory, or from a molecule that the method binds by under 3kT. They haven't been checked against measurements, and aren't rates of growth or etching.", "tables": [{"of": "From the gas over the saddle. It's for a free site and an ideal gas at 1 Torr, and holds while adsorbed molecules mostly desorb again. None is given where they would mostly fill the site.", "rates": [{"celsius": 1100, "log10_per_second": {"r²SCAN+rVV10": 3.4, "CCSD(T) on a cluster": 2.2, "HSE06-D3(BJ)": 3.8, "rev-vdW-DF2": 2.8, "RPBE": 0.6, "ωB97M-V": 2.2}, "spread_in_decades": 1.6}, {"celsius": 1350, "log10_per_second": {"r²SCAN+rVV10": 3.3, "CCSD(T) on a cluster": 2.3, "HSE06-D3(BJ)": 3.6, "rev-vdW-DF2": 2.7, "RPBE": 0.9, "ωB97M-V": 2.3}, "spread_in_decades": 1.3}, {"celsius": 1600, "log10_per_second": {"r²SCAN+rVV10": 3.2, "CCSD(T) on a cluster": 2.3, "HSE06-D3(BJ)": 3.4, "rev-vdW-DF2": 2.7, "RPBE": 1.1, "ωB97M-V": 2.3}, "spread_in_decades": 1.1}]}, {"of": "From the path's start over the saddle. The molecule can desorb instead, so this doesn't rank gases by how readily they react.", "rates": [{"celsius": 1100, "log10_per_second": {"r²SCAN+rVV10": 10.8, "CCSD(T) on a cluster": 10.3, "HSE06-D3(BJ)": 10.6, "rev-vdW-DF2": 10.5, "RPBE": null, "ωB97M-V": 10.2}, "spread_in_decades": 0.6}, {"celsius": 1350, "log10_per_second": {"r²SCAN+rVV10": 11.1, "CCSD(T) on a cluster": 10.6, "HSE06-D3(BJ)": 10.9, "rev-vdW-DF2": 10.8, "RPBE": null, "ωB97M-V": 10.5}, "spread_in_decades": 0.6}, {"celsius": 1600, "log10_per_second": {"r²SCAN+rVV10": 11.2, "CCSD(T) on a cluster": 10.8, "HSE06-D3(BJ)": 11.1, "rev-vdW-DF2": 11.0, "RPBE": null, "ωB97M-V": 10.7}, "spread_in_decades": 0.5}]}, {"of": "Backwards from the path's end over the saddle.", "rates": [{"celsius": 1100, "log10_per_second": {"r²SCAN+rVV10": 7.2, "CCSD(T) on a cluster": 6.7, "HSE06-D3(BJ)": 7.1, "rev-vdW-DF2": 7.5, "RPBE": 7.4, "ωB97M-V": 7.0}, "spread_in_decades": 0.8}, {"celsius": 1350, "log10_per_second": {"r²SCAN+rVV10": 8.1, "CCSD(T) on a cluster": 7.7, "HSE06-D3(BJ)": 8.0, "rev-vdW-DF2": 8.4, "RPBE": 8.3, "ωB97M-V": 7.9}, "spread_in_decades": 0.7}, {"celsius": 1600, "log10_per_second": {"r²SCAN+rVV10": 8.8, "CCSD(T) on a cluster": 8.4, "HSE06-D3(BJ)": 8.7, "rev-vdW-DF2": 9.1, "RPBE": 9.0, "ωB97M-V": 8.7}, "spread_in_decades": 0.7}]}]}, "states": {"about": "All of these are r²SCAN+rVV10's, unless a key names another method. An atom's number is its place in the cell, and a bonded neighbour is any atom within about 1.3 times the sum of the covalent radii, which at a saddle can be a mere contact. Energies count from the surface before the step, with any arriving gas far away. An imaginary wavenumber is from DFT's curvature along a direction that the optimiser's model gave, so its size is a lower limit. Stiff vibrations are the harmonic ones above 1300 cm⁻¹, of the atoms around the reacting bonds alone. A slab's gap and edges are those of the whole thin slab at its k-points, surface states and underside included, so they aren't the material's own. Those points omit Γ, so they can overstate even the slab's gap, and serve only to compare states. Where a molecule has no bound empty level, its LUMO is a state of its box. The dipole is the whole cell's, and is positive where its positive end is on top.", "in_order": [{"state": "the surface before the step", "is": "a minimum", "lengths_Å": {"Si19–H231": 1.5}, "stiff_vibrations_per_cm": [2134, 3007, 3008], "bonded_neighbours_Å": {"Si19": "H231 1.50, C3 1.87, C2 1.87, C47 1.88", "H231": "Si19 1.50"}, "bader_charges_e": {"Si19": 2.88, "H231": -0.71}, "gap_eV": {"r²SCAN+rVV10": 3.29, "HSE06-D3(BJ)": 3.9}, "band_edges_from_the_vacuum_eV": {"r²SCAN+rVV10": {"highest_filled": -4.54, "lowest_empty": -1.25}, "HSE06-D3(BJ)": {"highest_filled": -4.94, "lowest_empty": -1.04}}, "dipole_e_Å": 2.49}, {"state": "the arriving gas", "is": "a molecule of SiHCl", "stiff_vibrations_per_cm": [2000], "bonded_neighbours_Å": {"Si233": "H235 1.53, Cl234 2.08"}, "bader_charges_e": {"Si233": 1.45}, "homo_lumo_gap_eV": {"r²SCAN+rVV10": 2.43, "HSE06-D3(BJ)": 3.25}}, {"state": "the path's start", "is": "a minimum", "energy_eV": -0.93, "lengths_Å": {"Si233–Si19": 3.07, "Si233–H231": 1.77, "Si19–H231": 1.58}, "stiff_vibrations_per_cm": [1783, 2010, 3016, 3022], "bonded_neighbours_Å": {"Si19": "H231 1.58, C3 1.84, C2 1.85, C47 1.86", "H231": "Si19 1.58, Si233 1.77", "Si233": "H235 1.52, H231 1.77, Cl234 2.14"}, "bader_charges_e": {"Si19": 2.85, "H231": -0.73, "Si233": 1.42, "sum over the atoms from the gas": -0.06}, "gap_eV": {"r²SCAN+rVV10": 2.95, "HSE06-D3(BJ)": 3.62}, "dipole_e_Å": 2.09}, {"state": "the saddle", "is": "a saddle", "energy_eV": -0.53, "lengths_Å": {"Si233–Si19": 2.43, "Si233–H231": 1.58, "Si19–H231": 1.94}, "angles_deg": {"H231–Si19–Si233": 41, "Si19–H231–Si233": 87}, "imaginary_wavenumber_per_cm": 456, "stiff_vibrations_per_cm": [1840, 2161, 3020, 3032], "bonded_neighbours_Å": {"Si19": "C3 1.85, C2 1.86, C47 1.90, Si233 2.43", "H231": "Si233 1.58", "Si233": "H235 1.49, H231 1.58, Cl234 2.11, Si19 2.43"}, "bader_charges_e": {"Si19": 2.65, "H231": -0.68, "Si233": 1.5, "sum over the atoms from the gas": 0.07}, "gap_eV": {"r²SCAN+rVV10": 3.1, "HSE06-D3(BJ)": 3.74}, "dipole_e_Å": 2.22}, {"state": "the path's end", "is": "a minimum", "energy_eV": -2.18, "lengths_Å": {"Si233–Si19": 2.39, "Si233–H231": 1.48, "Si19–H231": 3.33}, "stiff_vibrations_per_cm": [2162, 2217, 3005, 3005], "bonded_neighbours_Å": {"Si19": "C3 1.87, C2 1.88, C47 1.89, Si233 2.39", "H231": "Si233 1.48", "Si233": "H231 1.48, H235 1.49, Cl234 2.09, Si19 2.39"}, "bader_charges_e": {"Si19": 2.41, "H231": -0.69, "Si233": 1.85, "sum over the atoms from the gas": 0.37}, "gap_eV": {"r²SCAN+rVV10": 3.28, "HSE06-D3(BJ)": 3.88}, "dipole_e_Å": 2.29}]}, "structures": {"about": "Positions in Å of the reacting groups and the atoms that hold them, with the vacuum along +z. The slab is periodic in its plane, so two bonded atoms may be printed a cell apart. The minima and saddles are r²SCAN+rVV10's.", "the path's start": "C2 4.61 9.72 13.13; C3 7.69 9.73 13.12; Si19 6.16 8.94 12.48; C47 6.15 8.87 10.63; H231 6.17 7.44 13.00; Si233 6.06 6.73 14.62; Cl234 7.37 5.11 14.11; H235 4.81 6.08 14.02", "the saddle": "C2 4.60 9.73 13.15; C3 7.73 9.78 13.11; Si19 6.17 8.92 12.59; C47 6.15 8.86 10.69; H231 5.55 7.08 12.69; Si233 6.09 7.08 14.18; Cl234 7.17 5.26 14.09; H235 4.72 6.65 14.60", "the path's end": "C2 4.60 9.73 13.13; C3 7.70 9.74 13.13; Si19 6.16 8.86 12.54; C47 6.15 8.86 10.65; H231 4.74 6.15 13.87; Si233 5.99 6.95 13.97; Cl234 7.47 5.49 14.15; H235 5.96 7.62 15.30"}, "run_times": ["relaxations with the learned potential PET-MAD and D3(BJ) (232 atoms): 38 s on 8 vCPUs (Intel Xeon).", "search for the step's paths with the learned potential PET-MAD and D3(BJ) (235 atoms): 3,096 s on 16 vCPUs (AMD EPYC).", "r²SCAN+rVV10 relaxation in our DFT code, with the learned potential PET-MAD choosing the steps, 3 runs (232 to 235 atoms): 75 to 154 s each on 16 vCPUs (AMD EPYC).", "r²SCAN+rVV10 single point in our DFT code, with a search for lower electronic states, 6 runs (232 to 235 atoms): 144 to 288 s each on 16 vCPUs (AMD EPYC).", "r²SCAN+rVV10 relaxation of a molecule in our DFT code, with the learned potential PET-MAD choosing the steps (3 atoms): 22 s on 8 vCPUs (Intel Xeon).", "r²SCAN+rVV10 single point of a molecule in our DFT code, with a search for lower electronic states (3 atoms): 26 s on 8 vCPUs (AMD EPYC).", "r²SCAN+rVV10 search for saddles and their ends in our DFT code, with the learned potential PET-MAD choosing the steps (235 atoms): 931 s on 16 vCPUs (AMD EPYC).", "rev-vdW-DF2 single point of a molecule in our DFT code, with a search for lower electronic states (3 atoms): 26 s on 8 vCPUs (AMD EPYC).", "RPBE single point of a molecule in our DFT code, with a search for lower electronic states (3 atoms): 14 s on 8 vCPUs (AMD EPYC).", "HSE06-D3(BJ) single point of a molecule in our DFT code, with a search for lower electronic states (3 atoms): 21 s on 8 vCPUs (AMD EPYC).", "ωB97M-V single point of a molecule in our DFT code, with a search for lower electronic states (3 atoms): 48 s on 8 vCPUs (AMD EPYC).", "rev-vdW-DF2 single point in our DFT code, with a search for lower electronic states (232 atoms): 79 s on 16 vCPUs (AMD EPYC).", "RPBE single point in our DFT code, with a search for lower electronic states (232 atoms): 70 s on 16 vCPUs (AMD EPYC).", "HSE06-D3(BJ) single point in our DFT code, with a search for lower electronic states (232 atoms): 25 s on one H200.", "ωB97M-V single point in our DFT code, with a search for lower electronic states (232 atoms): 76 s on one H200.", "rev-vdW-DF2 single points on 3 structures in our DFT code, with a search for lower electronic states (235 atoms): 364 s on 16 vCPUs (AMD EPYC).", "RPBE single points on 3 structures in our DFT code, with a search for lower electronic states (235 atoms): 323 s on 16 vCPUs (AMD EPYC).", "HSE06-D3(BJ) single points on 3 structures in our DFT code, with a search for lower electronic states (235 atoms): 79 s on one H200.", "ωB97M-V single points on 3 structures in our DFT code, with a search for lower electronic states (235 atoms): 230 s on one H200.", "r²SCAN+rVV10 force constants by finite differences in our DFT code, 4 runs (232 to 235 atoms): 612 to 1,764 s each on 16 vCPUs (AMD EPYC, Intel Xeon).", "r²SCAN+rVV10 force constants by finite differences in our DFT code (3 atoms): 46 s on 8 vCPUs (AMD EPYC).", "single points of a molecule or a capped cluster in HSE06-D3(BJ), ωB97M-V, r²SCAN+rVV10, in a triple-zeta basis, in our DFT code, 5 runs (3 to 17 atoms): 5 to 15 s each on 8 vCPUs (AMD EPYC).", "CCSD(T) of a molecule or a capped cluster in a triple-zeta basis, with MP2 in a quadruple-zeta one, in our DFT code, 2 runs (3 to 14 atoms): 7 to 29 s each on 8 vCPUs (AMD EPYC).", "CCSD(T) of a molecule or a capped cluster in a triple-zeta basis, with MP2 in a quadruple-zeta one, in our DFT code, 3 runs (17 atoms): 37 to 47 s each on 16 vCPUs (AMD EPYC)."]}